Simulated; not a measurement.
{"formula": "Ce2Pt9Al16", "space_group": "Immm", "property": "electric field gradients and quadrupole couplings", "method": {"name": "r²SCAN", "program": "dft", "known_error": "In our tests on 74 crystals, none a known magnet or with a U, 83 quadrupole couplings lay typically 10% from the measured ones, but small ones can be far off, and in four salts with nearly degenerate d orbitals Fe's Mössbauer splittings were mostly 1.6 to 3 times too large."}, "notes": ["Spin–orbit coupling is left out, which can move the gradients at and beside Ce and Pt. In our tests it moved some heavy elements' by next to nothing, and Bi's in Bi₂Se₃ by over half.", "The gradients are those of the magnetic state, whose order, uneven filling of the orbitals or slight distortion can give a site a gradient or an asymmetry that the structure's symmetry forbids.", "The remaining notes are on the crystal's structure and ground state.", "r²SCAN leaves the 4f electron of trivalent Ce at the Fermi level, which can make an insulator a metal. A partly filled 4f shell has several states in r²SCAN, and a calculation can end in one that is up to 0.1 eV per atom above the lowest.", "r²SCAN can give a metal moments that are too large, or that the real one lacks, and can choose the wrong order."], "caution": "Some of these results are doubtful; see the notes after them.", "values": {"sites": null}, "structure": {"cell": {"a": 4.149, "b": 11.949, "c": 18.265}, "sites": [["Ce", "4i", 0, 0, 0.2278], ["Pt", "2a", 0, 0, 0], ["Pt", "4h", 0, 0.249, 0.5], ["Pt", "4j", 0.5, 0, 0.3758], ["Pt", "8l", 0, 0.314, 0.3401], ["Al", "4g", 0, 0.3864, 0], ["Al", "4j", 0.5, 0, 0.0868], ["Al", "8l", 0, 0.1184, 0.3923], ["Al", "8l", 0, 0.1711, 0.0793], ["Al", "8l", 0, 0.3076, 0.2038]], "relaxed_in": "r²SCAN", "starting_structure": "a calculated one from the Materials Project"}, "ground_state": {"method": "r²SCAN", "program": "dft", "energy_above_hull_meV_per_atom": 3, "magnetic_order": "ferrimagnetic", "kind_of_order_is_decided_in_this_method": false}, "notes_on_the_results": {"notes": ["The gradients are for atoms at rest. Vzz is the tensor's principal value of largest size, in 10²¹ V/m², and η its asymmetry. A site's number counts its element's sites in the structure's order. None is given as a value, since a gradient at Pt didn't settle.", "At Pt1, Vzz = −22.3 to −21.4 along c and η = 0.62 to 0.66.", "At Pt2, Vzz = +15.3 along b and η = 0.51 to 0.53.", "The gradient at Pt3 didn't settle, since its Vzz of about −1.45 changes by 1.47 on a coarser mesh of k-points.", "At Pt4, Vzz = +8.51 to +8.83 towards a neighbouring Al and η = 0.02 to 0.07. A coarser mesh of k-points changes it by 7%.", "By Löwdin's projections, Pt1's d orbitals hold 9.08 electrons, and dxy + dx²−y² − (dxz + dyz)/2 − dz² is +0.04, with z along the axis of Vzz; Pt2's d orbitals hold 9.04 electrons, and dxy + dx²−y² − (dxz + dyz)/2 − dz² is −0.03, with z along the axis of Vzz; Pt4's d orbitals hold 9.01 electrons, and dxy + dx²−y² − (dxz + dyz)/2 − dz² is +0.01, with z along the axis of Vzz. These counts move charge from anions to cations, so they compare only between sites with like neighbours, and to about 0.03 electron. A positive imbalance makes Vzz more positive, but uneven p orbitals, which aren't counted, often outweigh it.", "Vzz at other sites: Ce −19.1 to −9.3, Al1 −1.07 (with η = 0.94, so of unsure sign), Al2 −0.36 to −0.32 (with η = 0.81, so of unsure sign), Al3 +1.74, Al4 +2.47, Al5 −0.88. Vzz at Ce is unsure, since the f shell may be partly filled, and this calculation can't be relied on for which of its orbitals are filled.", "At another element's site that isn't called unsure, a coarser mesh of k-points may change the gradient by up to a quarter, or by 0.04 × 10²¹ V/m² where it is small.", "The remaining notes are on the crystal's structure and ground state.", "The magnetic order is undecided, since the states that were compared may fill their orbitals differently."]}, "run_times": {"this_property": ["r²SCAN single point with electric field gradients (54 atoms, 108 k-points, spin-polarised, 800 eV cutoff): 13 min on 32 vCPUs (AMD EPYC).", "r²SCAN single point with electric field gradients, 2 runs (54 atoms, 60 k-points, spin-polarised, 800 eV cutoff): 14 to 68 min each on 16 vCPUs (AMD EPYC).", "r²SCAN single point (54 atoms, 96 k-points, spin-polarised): 9.1 min on 16 vCPUs (AMD EPYC).", "Together these used 31 vCPU-hours."]}}